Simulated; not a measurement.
{"formula": "BaZnIn2Ge", "space_group": "Imm2", "property": "relaxed structure and formation energy", "method": {"name": "r²SCAN", "program": "dft", "known_error": "On alloys and other crystals with few anions or none in our tests, it missed measured formation enthalpies by 0.05 eV per atom and volumes by 1.5% on average. Its competing phases and elements may have used any of our builds. Put on one zero, their energies agreed within 0.13 meV per atom in nine of ten, but about one magnetic run in fifty ended in another state."}, "notes": ["A learned potential took the relaxation's first steps, and DFT finished it. No distortion of lower symmetry was looked for, except any that an order of spins or orbitals brings, so the crystal may be unstable against one.", "The hull is built from a list of measured and predicted phases of these elements, in the same method. Most of those were relaxed by a learned potential and then loosely by DFT, which in a few left the potential's cell as it was.", "The states at the Fermi level are averaged over about 0.1 eV.", "A label such as In1 counts that element's sites, in the structure's order.", "Our list of phases has no other structure of this formula, so none was compared."], "values": {"formation_energy_eV_per_atom": -0.408, "energy_above_hull_meV_per_atom": 72, "cohesive_energy_eV_per_atom": 2.84, "band_gap_eV": 0.0, "states_at_fermi_level_per_eV_per_atom": 0.24, "unenhanced_sommerfeld_coefficient_mJ_per_K2_per_mol_of_atoms": 0.56, "density_g_per_cm3": 6.42, "volume_Å3_per_atom": 26.11, "magnetic_order": "none", "dimensions_of_bonding": 3, "is_polar": true, "nearest_neighbours_Å": {"In–Ge": 2.71, "Zn–In": 2.81, "Ba–Ge": 3.63}, "neighbours": {"Ba": "4 Ge at 3.63 Å, 4 Zn (2 at 3.64 and 2 at 3.79 Å) and 8 In (2 at 3.65, 4 at 3.68 and 2 at 3.77 Å)", "Zn": "6 In (2 at 2.81 and 4 at 3.40 Å), 2 Ge at 2.83 Å and 4 Ba (2 at 3.64 and 2 at 3.79 Å) [distorted cuboctahedron]", "In1": "1 Ge at 2.71 Å, 2 Zn at 2.81 Å, 2 In at 2.86 Å and 4 Ba at 3.68 Å", "In2": "2 Ge at 2.78 Å, 2 In at 2.86 Å, 4 Zn at 3.40 Å and 4 Ba (2 at 3.65 and 2 at 3.77 Å)", "Ge": "3 In (1 at 2.71 and 2 at 2.78 Å), 2 Zn at 2.83 Å and 4 Ba at 3.63 Å"}, "lowest_mixture_of_other_formulas": [{"formula": "BaIn4", "space_group": "I4/mmm", "share_of_atoms": 0.5, "formation_energy_eV_per_atom": -0.513, "structure_is_from": "the Materials Project"}, {"formula": "BaZn2Ge2", "space_group": "I4/mmm", "share_of_atoms": 0.5, "formation_energy_eV_per_atom": -0.446, "structure_is_from": "the Materials Project"}], "energy_above_that_mixture_meV_per_atom": 72}, "structure": {"cell": {"a": 4.755, "b": 4.848, "c": 11.329}, "sites": [["Ba", "2a", 0, 0, 0], ["Zn", "2b", 0, 0.5, 0.257], ["In", "2a", 0, 0, 0.6254], ["In", "2b", 0, 0.5, 0.7586], ["Ge", "2a", 0, 0, 0.3863]], "relaxed_in": "r²SCAN", "before_relaxation": {"source": "a calculated one from the Alexandria database", "space_group": "Imm2", "cell": {"a": 4.766, "b": 4.887, "c": 11.587}, "sites": [["Ba", "2a", 0, 0, 0], ["Zn", "2b", 0, 0.5, 0.2591], ["In", "2a", 0, 0, 0.6242], ["In", "2b", 0, 0.5, 0.7582], ["Ge", "2a", 0, 0, 0.3864]]}}, "notes_on_the_results": {"notes": ["The formation energy is relative to bcc Ba, hcp Zn, tetragonal In and diamond Ge.", "No moments survive from a start with parallel spins.", "Its electrons could fill whole bands, but these overlap the next by at least 0.87 eV."]}, "run_times": {"relaxation_and_ground_state": ["The learned potential PET-MAD, first guess at the structure, which DFT may not use (5 atoms): 11 s on 4 vCPUs (AMD EPYC).", "r²SCAN single point, 4 runs (5 atoms): from 14 s (64 k-points, spin-polarised) to 28 s (256 k-points, spin-polarised, light settings) on 4 vCPUs (Intel Xeon), summing to 84 s.", "r²SCAN relaxation (5 atoms, 288 k-points, 5 steps): 28 s on 4 vCPUs (Intel Xeon).", "r²SCAN single point with band energies (5 atoms, 320 k-points, bands at 258 k-points): 64 s on 4 vCPUs (Intel Xeon).", "Together these used 12 vCPU-minutes."]}}